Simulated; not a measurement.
{"formula": "Li3Y2NpSe6", "space_group": "C2/m", "property": "band gap", "method": {"name": "HSE06, without phonons or spin–orbit coupling", "program": "dft", "known_error": "We have no test on such magnets, and in our tests on four magnetic dioxides of actinides HSE06 missed the measured gap by 0.3 eV on average."}, "notes": ["The least direct gap is taken within one spin.", "Spin–orbit coupling, which is left out, splits a partly filled f shell, and may change this gap markedly.", "Coordinates of k are in the reciprocal axes of the conventional cell.", "The remaining notes are on the crystal's structure and ground state.", "A partly filled 5f shell has several states in r²SCAN, and a calculation can end in one that is up to 0.1 eV per atom above the lowest, with another gap and another ranking of the magnetic orders.", "The ground state's moments on neptunium are the spins alone, without the orbital moments that spin–orbit coupling brings. The real moments on neptunium, and their order, may be quite different, or they may vanish.", "r²SCAN puts the filled 5f levels of neptunium too high and the empty ones too low, so the real gap may be much wider than r²SCAN's.", "r²SCAN can choose the wrong magnetic order, or give one to a crystal that really has none."], "caution": "The crystal's structure or ground state is in some doubt; see the notes after the results.", "structure": {"cell": {"a": 7.118, "b": 12.334, "c": 6.904, "beta": 110.07}, "sites": [["Li", "2a", 0, 0, 0], ["Li", "4g", 0, 0.3304, 0], ["Y", "4h", 0, 0.1664, 0.5], ["Np", "2d", 0, 0.5, 0.5], ["Se", "4i", 0.2441, 0, 0.7537], ["Se", "8j", 0.2457, 0.1702, 0.2473]], "relaxed_in": "r²SCAN", "starting_structure": "a calculated one from the Alexandria database"}, "values": {"band_gap_eV": 1.7, "gap_type": "indirect", "valence_top_at": "Γ", "conduction_bottom_at": "zone-boundary point k = (0.5, 0.5, −0.5)", "least_direct_gap_eV": 2.1, "least_direct_gap_at": "zone-boundary point k = (0, 1, 0)", "band_gap_with_spin_orbit_eV": null}, "ground_state": {"method": "r²SCAN", "program": "dft", "energy_above_hull_meV_per_atom": 7, "band_gap_eV": 0.99, "band_gap_with_spin_orbit_eV": 0.66, "magnetic_order": "ferromagnetic", "kind_of_order_is_decided_in_this_method": false}, "notes_on_the_results": {"notes": ["Both edges belong to the majority spin.", "HSE06 with spin–orbit coupling isn't set up here for magnets. The change that the coupling makes in r²SCAN would leave a gap of 1.37 eV, but what it does to this partly filled shell there needn't hold in HSE06.", "The remaining notes are on the crystal's structure and ground state.", "The magnetic order is undecided, since the lowest states are too close to rank with confidence.", "The gap depends on the order: in r²SCAN and on the same k-points, another state, with opposed spins and no net moment, has a gap that is 0.11 eV wider.", "The magnetic order is in doubt, since the runs that ranked the orders may have filled the orbitals differently."]}, "run_times": {"this_property": ["HSE06 single point with band energies, 2 runs (12 atoms, 3×3×3 k-mesh, bands at 6 k-points, spin-polarised): 6.0 to 22 min each on 16 vCPUs (Intel Xeon).", "PBEsol+U single point, 3 runs (12 atoms, 12 k-points, spin-polarised): 11 to 61 s each on 4 vCPUs (Intel Xeon), summing to 93 s.", "PBEsol+U search for the lowest filling of the orbitals (12 atoms, 12 k-points, spin-polarised, light settings): 80 s on 4 vCPUs (Intel Xeon).", "Together these used 7.6 vCPU-hours."]}}